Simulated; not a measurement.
{"formula": "Mg3Zr2Ti2", "space_group": "Cmmm", "property": "orbital make-up of the electronic states", "method": {"name": "r²SCAN, with Löwdin's projections of the states", "program": "our DFT code", "known_error": "In our tests on 61 crystals, our DFT code and VASP agreed within 0.05 eV on a centre and 1 point on a share nine times in ten, but another choice of orbitals often changes a share by 10 to 60% of itself, and typically moves a centre by 0.1 eV, or by 0.3 for an early metal's d and 0.7 for a metal's p."}, "notes": ["Our DFT code projects the states on free atoms' orbitals, made orthogonal by Löwdin's method, and our own script averages over energy, so counts and shares are approximate.", "A shell's centre is the mean energy of the middle 80% of its filled states, over all its element's atoms, and its marks are the means around their 10% and 90% points. Its count includes its share of the bonds, so a formally empty shell has one too.", "Energies are from the Fermi level, and states are counted down to −17 eV. A shell may have gaps between its marks, so its centre is a mean and needn't be a level. Weight in a distant band can pull a mark far out, and the centre too.", "Densities of states are of both spins, and are converged to about 5%, except beside narrow peaks and in dips. Those at the Fermi level are averaged over about 0.1 eV, so beside a steep edge they take in its tail.", "The rest of the states lies in shells that aren't named, such as most elements' outer s, or in no orbital, as between the atoms. Most metals' empty p shells aren't projected on, so their neighbours' counts and shares take in part of that weight."], "structure": {"cell": {"a": 3.007, "b": 33.489, "c": 2.978}, "sites": [["Mg", "2a", 0, 0, 0], ["Mg", "4j", 0, 0.4277, 0.5], ["Zr", "4i", 0, 0.1487, 0], ["Ti", "4j", 0, 0.289, 0.5]], "relaxed_in": "r²SCAN", "starting_structure": "a calculated one from the Alexandria database"}, "values": {"filled_shells": {"Zr 4d": {"electrons_per_atom": 3.4, "centre_eV": -1.61, "lower_mark_eV": -2.9, "upper_mark_eV": -0.6}, "Ti 3d": {"electrons_per_atom": 2.8, "centre_eV": -1.21, "lower_mark_eV": -2.3, "upper_mark_eV": -0.3}}, "states_at_the_fermi_level_per_eV_per_atom": 0.51, "mean_states_per_eV_per_atom_in_ranges_from_the_fermi_level": {"−1.5 to 0 eV": 0.89, "−0.3 to 0 eV": 0.5, "0 to 0.3 eV": 0.82, "0 to 1.5 eV": 1.14}, "shares_at_the_fermi_level_percent": {"Ti 3d": 51, "Zr 4d": 25, "the rest": 24}, "states_at_the_fermi_level_per_eV_per_atom_of_its_element": {"Zr 4d": 0.45, "Ti 3d": 0.91}}, "ground_state": {"method": "r²SCAN", "program": "our DFT code", "energy_above_hull_meV_per_atom": 108, "magnetic_order": "none"}, "notes_on_the_results": {"notes": ["Within 1.5 eV of the Fermi level the density of states, per eV and atom and averaged over about 0.1 eV, is highest (1.50) at +0.90 eV. Within 1.5 eV of the Fermi level it is lowest (0.44) at −0.05 eV."]}, "run_times": {"this_property": ["Our DFT code, r²SCAN single point with density of states (7 atoms, 12×12×12 k-mesh, 22×22×22 k-mesh for the density of states): 2.4 min on 16 vCPUs (Intel Xeon)."]}}